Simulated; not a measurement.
{"formula": "RbBr", "space_group": "Fm-3m", "property": "the optical frequencies, with the atoms that move in each", "method": {"name": "lattice dynamics at Γ, starting from the crystal as relaxed in vdW-DF2", "program": "VASP 6.6.1", "run_in": "vdW-DF2", "as_run": ["VASP calculated the vibrations at Γ from displacements in vdW-DF2, for the relaxed crystal."], "in_general": "The harmonic frequencies at the zone centre of the primitive cell are calculated in the ground state's own method and magnetic order, for a metal or an insulator. They leave out the longitudinal shift, anharmonicity and the rest of the zone, so they can't show that a crystal is stable. Against 15 or more crystals' measurements, r²SCAN's and HSE06's highest frequency was typically 2 or 3% off, more if soft. Our DFT code gives the force constants, or VASP the forces on displaced atoms, from which our own scripts take them. The scripts impose the crystal's symmetry and the acoustic sum rule, and find the modes."}, "notes": ["VASP calculated the vibrations at Γ from displacements in vdW-DF2, for the relaxed crystal."], "structure": {"cell": {"a": 7.005}, "sites": [["Rb", "4a", 0, 0, 0], ["Br", "4b", 0.5, 0.5, 0.5]], "relaxed_in": "vdW-DF2", "starting_structure": "a measured one from the Crystallography Open Database"}, "values": {"lowest_optical_vibration_at_Γ_in_cm⁻¹": 90, "highest_vibration_at_Γ_without_the_longitudinal_shift_in_cm⁻¹": 90}, "notes_on_the_results": {"notes": ["Optical vibrations at Γ in cm⁻¹: 90 (×3). Its kinetic energy is 52% Br and 48% Rb. In a polar crystal these are the transverse frequencies.", "Each element's frequency in cm⁻¹, if one of its atoms moved in every primitive cell, all in step, with the other atoms held, as a root mean square over sites and directions: Rb 63 and Br 65. The root mean square of all the frequencies at Γ, with the three acoustic ones as zero, is 64 cm⁻¹."]}, "run_times": {"this_calculation": ["VASP, vdW-DF2 forces in one displaced cell for Γ phonons, 2 runs (2 atoms, 5×5×5 k-mesh): 26 to 32 s each on 16 vCPUs (AMD EPYC)."]}}